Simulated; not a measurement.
{"defect": "interstitial O", "place": "7.0 Å into the Si from interface 1, Si(001) under SiO₂", "stack": "SiO₂ on Si(001)", "series": ["interstitial O in a stack of SiO₂ on Si(001), by its depth at interface 1, Si(001) under SiO₂"], "model": "The clean cell has 258 atoms and is 12.2 × 12.2 Å in the plane. It repeats 18 Å of Si and 12 Å of amorphous SiO₂, with no vacuum. In the plane the Si has r²SCAN's lattice constant (a = 5.444 Å). The film is one small, fully bonded network of about 2.3 g/cm³, which stands in for the glass. The channel's atoms with one, two and three bonds to O number 2, 6 and 2 at interface 1, and 4, 5 and 2 at interface 2. The cell is one of 48 networks that were annealed by switching bonds under a model of springs, with six H atoms on chosen sorts of site. The learned potential PET-MAD relaxed the lowest, and r²SCAN chose among eight for a low energy, a clean gap, a small field in the channel and a usual density. The cell was aged until 47 anneals and pushes with PET-MAD proposed nothing that r²SCAN put 0.01 eV lower. r²SCAN then relaxed its atoms and its period. A real interface has many local structures, and this is only one.", "method": "Plane-wave PAW DFT in our DFT code, with waves that fade out about a cutoff of 510 eV and end at 561, the one k-point (¼, ¼, ¼) and 0.01 eV of Gaussian smearing. The meta-GGA r²SCAN and the screened hybrid HSE06 each relaxed all the atoms, at a fixed lattice. The learned potential PET-MAD, which knows no charge, relaxed 68 starts near this site and proposed 27 forms. Rough neutral single points, and then the relaxed states' orbitals, suggested which charges could be stable with the Fermi level between about -0.2 and 1.4 eV on HSE06's scale below. No charge past ±4 was tried, nor past ±2 in a cell that differs from the clean one only by an O atom or an added H. r²SCAN relaxed the likeliest forms, and some that were built by rule, with the charge +1, 0 or −2. In each charge that it held, it also relaxed any new form among the lowest two that another learned potential found from those forms and 32 or more distortions. That search had two rounds, whose starts and forms are counted together, repeats included. The second had more and other distortions, and handed up to twice as many forms to r²SCAN. HSE06 relaxed the lowest of them and further starts, with the charge +1 or 0. Each charge's lowest state was then solved again, in every functional, with a free spin and a search for lower electronic states. A charge counts only if it stays at the defect. Its periodic images are removed by this study's own solution of Komsa and Pasquarello's model, with a Gaussian charge and a fitted dipole between layers of calculated permittivity, lined up at the far atoms. As a check, HSE06 relaxed each state again in a cell of twice the area, without that search. A layer's band edges are calculated apart, in the same functional on a k-mesh, and lined up by the potential at its inner atoms. They are the bulk material's, and lack a thin layer's confinement, though a monolayer's are those of the lone sheet. A crystal's have r²SCAN's shift from spin–orbit coupling, which nothing else has, and a glass's lie in the tails of its bands. No energy has vibrations or temperature.", "known_errors": "Against 10 measured levels of dangling bonds at Si and SiC under SiO₂, HSE06 was 0.58 eV off on average (28% of the gap). That failed our check, as it did no better between like cases than predicting no change. On Si its +1/0 levels were on average 0.31 eV too low (28%), and its 0/−1 levels 0.13 eV too high (12%). On SiC those of a C adatom over a second-layer C, which may not be the measured centre, were 2.01 eV too high (62%). Against 46 measured levels of main-group defects in bulk crystals, placed in the middle of such stacks' channels, HSE06 gave a value for 43, and was 0.13 eV off on average (7% of the gap). That missed our marks, but beat predicting no change between like cases. Against 24 measured levels of transition metals placed likewise, HSE06 was 0.18 eV off on average (13% of the gap). That passed our check. Against 9 measured levels in insulators, which are less surely assigned, HSE06 gave a value for 7, and was 0.54 eV off on average (8% of the insulator's calculated gap), mostly too low. That missed our marks, but beat predicting no change between like cases. Against 36 measured valence offsets at insulators, HSE06 was 0.73 eV off on average (36% of their size), mostly too low. That missed our marks, but beat predicting no change between like cases. HSE06's isotropic hyperfine couplings were a median of 22% from 9 measured ones. That missed our marks, but beat predicting no change between like cases. This stack's HSE06 barrier for holes from Si into amorphous SiO₂, as a mean over its interfaces, is 0.74 eV (17%) under the median of 4 laboratories' measurements. This stack's HSE06 barrier for electrons from the valence edge of Si into amorphous SiO₂, as a mean over its interfaces, is 0.49 eV (12%) under the median of 2 laboratories' measurements. A 4×4 k-mesh moved r²SCAN's formation energies of seven defects by up to 0.03 eV (about 1%) in a stack on Si that is 12 Å wide, and a Si vacancy's by 0.18 eV (about 5%) in one of 11 Å. The search for forms had one round unless the method says two, and it can miss a lower one, above all in a glass. After one round, a harder search put some charge over 0.1 eV lower in r²SCAN in 18 of 70 random defects, by 0.55 eV on average (19% of those formation energies) and up to 1.3. After two, a third round did so in 8 of 50 others, by 0.47 eV on average (23% of those formation energies) and up to 1.0. A state with fewer than two unpaired electrons had our DFT code's light search for lower electronic states, and its standard one lowered none of 180 such states. In 139 defects, VASP's r²SCAN levels on the same structures differed by 0.02 eV on average (0.8% of the first layer's HSE06 gap).", "notes": ["None of the other charges that were tried gave HSE06 a deep level in that range. This cell can't show a shallow level."], "conventions": "Edges, levels and orbitals count from each functional's own valence edge of Si, where that layer comes nearest to the defect. A formation energy has the Fermi level there, and exchanges atoms with O₂ molecules. Atoms keep their numbers in the clean stack. The near atoms' places count from the defect's centre, with z across the layers. Each is at its periodic image nearest that, so a bond may cross the cell's edge. An IAO charge is an atom's charge in our DFT code's intrinsic atomic orbitals.", "band_edges_eV": {"HSE06": {"Si": {"valence": 0.0, "conduction": 1.13}, "amorphous SiO₂": {"valence": -3.62, "conduction": 3.85}}, "HISS": {"Si": {"valence": 0.0, "conduction": 1.41}, "amorphous SiO₂": {"valence": -4.12, "conduction": 4.43}}, "TASK": {"Si": {"valence": 0.0, "conduction": 1.0}, "amorphous SiO₂": {"valence": -3.41, "conduction": 5.08}}, "r²SCAN": {"Si": {"valence": 0.0, "conduction": 0.76}, "amorphous SiO₂": {"valence": -3.03, "conduction": 3.33}}, "G₀W₀ from HSE06, in the bulk crystal, on HSE06's scale, with no like correction to the defect's levels": {"known_error": "G₀W₀'s edges aren't shown to be better than the hybrids'. It has no vertex terms or vibrations, its gap of Si is 1.41 eV, or 26% over the 1.12 measured at room temperature, and a start from r²SCAN made seven crystals' gaps 6 to 15% narrower.", "Si": {"valence": -0.55, "conduction": 0.86}}}, "lowest held charges as the Fermi level rises through the gap of Si": {"HSE06": ["0"], "HISS": ["0"], "TASK": ["0"], "r²SCAN": ["0"]}, "charge_states": [{"charge": "0", "formation_energy_eV": {"HSE06": -2.7, "HISS": -2.95, "r²SCAN": -2.87}, "in_HSE06": {"net_spin_moment_mu_B": 0, "atoms": [{"atom": "O259", "bonds_angstrom": {"Si81": 1.616, "Si79": 1.617}, "bond_angles_degrees": [160.4], "iao_charge": -0.92}, {"atom": "Si79", "bonds_angstrom": {"O259": 1.617, "Si89": 2.329, "Si70": 2.335, "Si69": 2.339}, "bond_angles_degrees": [98.2, 99.0, 112.1, 113.8, 115.1, 116.1], "iao_charge": 0.57, "iao_charge_in_the_clean_stack": 0.0}, {"atom": "Si81", "bonds_angstrom": {"O259": 1.616, "Si74": 2.318, "Si91": 2.319, "Si93": 2.336}, "bond_angles_degrees": [95.8, 106.0, 107.3, 113.5, 114.7, 117.0], "iao_charge": 0.57, "iao_charge_in_the_clean_stack": 0.0}], "new_bonds_angstrom": {"Si79–O259": 1.62, "Si81–O259": 1.62}, "broken_bonds_angstrom": {"Si79–Si81": 3.19}, "largest_move_of_a_host_atom_angstrom": {"within 5 Å": 0.42, "beyond": 0.12}, "included_correction_for_periodic_images_eV": 0.0, "near_atoms_angstrom": {"O259": [0.0, 0.0, 0.0], "Si81": [1.26, 0.64, 0.79], "Si79": [-1.23, -0.15, -1.04], "Si93": [1.7, -1.24, 2.09], "Si89": [-2.9, -0.66, 0.49], "Si70": [-0.41, -1.94, -2.3], "Si91": [0.41, 2.46, 1.96], "Si74": [2.84, 1.22, -0.8], "Si69": [-1.61, 1.81, -2.24], "Si99": [-2.12, -2.4, 1.86], "Si83": [2.08, -3.03, 0.57], "Si110": [-0.28, -1.79, 3.26], "Si72": [0.26, -3.64, -0.81], "Si109": [-1.41, 1.78, 3.24], "Si64": [3.29, -0.64, -2.18], "Si98": [-3.34, 1.14, 1.97], "Si53": [1.47, -1.27, -3.56]}}, "change of HSE06's formation energy in a cell of twice the area, eV": 0.0, "higher_forms_without_the_electronic_search": {"r²SCAN": [{"eV_higher": 0.06, "net_spin_moment_mu_B": 0, "new_bonds_angstrom": {"Si51–O259": 1.62, "Si69–O259": 1.62}, "broken_bonds_angstrom": {"Si51–Si69": 3.17}}, {"eV_higher": 0.15, "net_spin_moment_mu_B": 0, "new_bonds_angstrom": {"Si53–O259": 1.61, "Si64–O259": 1.61}, "broken_bonds_angstrom": {"Si53–Si64": 3.2}}]}}], "to_add_to_HSE06's_formation_energies_eV": {"with O from amorphous SiO₂ that is in equilibrium with the element Si": 4.29}, "charges_tried_and_not_held": {"HSE06": {"+1": "a hole lay in the stack's own filled states, wholly or in part"}, "r²SCAN": {"+1": "a hole lay in the stack's own filled states, wholly or in part", "−2": "an electron lay in the stack's own empty states, wholly or in part"}}, "agreement_of_the_functionals": {"formation_energies_of_one_sign": "1 of 1"}, "run_times": ["r²SCAN relaxation in our DFT code (258 atoms): 66 s on 16 vCPUs (AMD EPYC).", "search of the defect's forms with the learned potential PET-MAD, 2 runs (259 atoms): 396 to 460 s each on 16 vCPUs (AMD EPYC).", "r²SCAN single point with a search for lower states in our DFT code (258 atoms): 119 s on 16 vCPUs (AMD EPYC).", "r²SCAN rough single points on the proposed forms in our DFT code, 5 runs (259 atoms): 30 to 127 s each on 16 vCPUs (AMD EPYC 9755, Intel Xeon 6975P-C).", "r²SCAN relaxation in our DFT code, 8 runs (259 atoms): 11 to 15 s each on one H100.", "relaxations with a learned potential, and not DFT, 2 runs (259 atoms): 8 to 10 s each on one shared H100.", "r²SCAN single point with a search for lower states in our DFT code (259 atoms): 11 s on one H100.", "HSE06 relaxation in our DFT code, 4 runs (258 to 517 atoms): 14 to 40 s each on one H100.", "HSE06 single point with a search for lower states in our DFT code (258 atoms): 34 s on one H200.", "HSE06 single point with a search for lower states in our DFT code (259 atoms): 34 s on one H100.", "HISS single point with a search for lower states in our DFT code (259 atoms): 50 s on one H100.", "HISS single point with a search for lower states in our DFT code (258 atoms): 60 s on one H200.", "TASK single point with a search for lower states in our DFT code (259 atoms): 12 s on one H100.", "TASK single point with a search for lower states in our DFT code (258 atoms): 103 s on 16 vCPUs (AMD EPYC).", "HSE06 relaxation in our DFT code (516 atoms): 35 s on one H200."]}